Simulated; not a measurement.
{"formula": "LaVO4", "space_group": "P2_1/c", "property": "the phonon spectrum, its stability, and the vibrational entropy and zero-point energy", "method": {"name": "harmonic phonons, starting from the crystal as relaxed in r²SCAN", "program": "dft", "settings": {"functional": "PBEsol"}, "run_in": "PBEsol", "as_run": ["The crystal was first relaxed again in that method, from 13.93 to 13.62 Å³ per atom.", "The LO–TO splitting is from Born charges and ε∞ found by perturbation theory with PBEsol."], "by_quantity": ["standard entropy: PBEsol, harmonic, at 298 K, on the crystal relaxed again in that", "heat capacity: PBEsol, harmonic, at constant volume, at 298 K, on the crystal relaxed again in that", "highest phonon at Γ without LO–TO splitting: PBEsol, harmonic, on the crystal relaxed again in that"], "in_general": "Force constants come from frozen waves, after relaxing the crystal again if the functional is another, and the LO–TO splitting from Born charges. Anharmonicity is left out, so a structure that heat keeps stable can have imaginary modes. Soft modes depend strongly on the cell, and therefore on the functional. Nine in ten simple crystals' entropies lie within 6% of measured ones (76 tests; CRC Handbook; Robie and Hemingway, 1995). The DFT code gives the forces and Born charges. Our own scripts find the force constants and frequencies at the calculated wavevectors. phonopy interpolates between them, and the scripts sum over its modes."}, "notes": ["Dispersion: every mode's frequency in cm⁻¹ along three lines from Γ, in the reciprocal axes of the conventional cell, up to the wave that doubles the primitive cell. A point with * is interpolated. At ζ = 0 the modes have the field of a long wave along that line."], "values": {"has_no_imaginary_phonon_by_PBEsol": true, "lowest_optical_phonon_at_Γ_(negative_if_imaginary)_by_PBEsol_in_cm⁻¹": 67, "highest_phonon_at_Γ_without_the_LO_shift_by_PBEsol_in_cm⁻¹": 885, "lowest_phonon_among_the_waves_that_double_the_cell_(negative_if_imaginary)_by_PBEsol_in_cm⁻¹": 46, "most_imaginary_phonon_(negative_or_0_if_there_is_none)_by_PBEsol_in_cm⁻¹": 0, "top_of_the_phonon_spectrum_by_PBEsol_in_cm⁻¹": 931, "mean_phonon_frequency_by_PBEsol_in_cm⁻¹": 364, "ratio_of_the_lowest_phonon_gap's_upper_edge_to_its_lower_(1_if_there_is_no_gap)_by_PBEsol": 1.59, "zero-point_energy_by_PBEsol_in_meV_per_atom": 67.7, "vibrational_entropy_at_298_K_by_PBEsol_in_J/(K·mol_of_atoms)": 21.9, "harmonic_heat_capacity_at_298_K_by_PBEsol_in_J/(K·mol_of_atoms)": 18.9}, "structure": {"cell": {"a": 6.724, "b": 7.29, "c": 8.4, "beta": 125.73}, "sites": [["La", "4e", 0.1756, 0.1564, 0.2781], ["V", "4e", 0.3138, 0.6649, 0.1988], ["O", "4e", 0.1116, 0.6562, 0.6141], ["O", "4e", 0.1814, 0.0016, 0.7541], ["O", "4e", 0.3424, 0.6054, 0.0181], ["O", "4e", 0.391, 0.2202, 0.1183]], "relaxed_in": "r²SCAN", "starting_structure": "a measured one from the Crystallography Open Database"}, "notes_on_the_results": {"notes": ["Harmonic phonons with PBEsol, by frozen waves at 8 distinct wavevectors, interpolated by phonopy from a superlattice that is at least 13 Å across. The crystal was first relaxed again in that method, from 13.93 to 13.62 Å³ per atom. The calculation is without spin, as the crystal had no moments in r²SCAN. The LO–TO splitting is from Born charges and ε∞ found by perturbation theory with PBEsol.", "Structure in PBEsol: {\"group\": \"P2_1/c\", \"cell\": {\"a\": 6.661, \"b\": 7.245, \"c\": 8.325, \"beta\": 125.55}, \"sites\": [[\"La\", \"4e\", 0.1751, 0.1565, 0.2781], [\"V\", \"4e\", 0.3137, 0.6653, 0.1989], [\"O\", \"4e\", 0.1092, 0.6552, 0.6136], [\"O\", \"4e\", 0.1805, 0.0024, 0.7551], [\"O\", \"4e\", 0.3438, 0.6054, 0.0172], [\"O\", \"4e\", 0.3887, 0.2214, 0.1179]]} Neighbours: La has 9 O at 2.48 to 2.87 Å [1 more O at 3.33 Å]. V has 4 O at 1.69 to 1.72 Å [VO₄ tetrahedron, angles 100 to 116°]. O1 has 1 V at 1.71 Å and 3 La (1 at 2.54, 1 at 2.65 and 1 at 2.87 Å). O2 has 1 V at 1.72 Å and 2 La at 2.48 and 2.50 Å. O3 has 1 V at 1.69 Å and 2 La at 2.49 and 2.64 Å. O4 has 1 V at 1.70 Å and 2 La at 2.48 and 2.50 Å. The shortest La–V distance is 3.30 Å.", "Stability: no mode is imaginary at the wavevectors that were calculated, and the interpolation finds none between them, though it can miss a weak instability to a uniform strain.", "At Γ the optical modes are at 67, 71, 78, 89, 91, 96, 102, 104, 117, 119, 126, 128, 134, 143, 152, 154, 155, 156, 164, 167, 169, 185, 189, 197, 202, 219, 224, 227, 228, 238, 249, 251, 253, 281, 290, 295, 299, 319, 320, 338, 346, 358, 360, 377, 381, 383, 390, 416, 420, 424, 428, 430, 470, 771, 773, 778, 790, 795, 796, 813, 824, 833, 838, 841, 854, 855, 867, 873 and 885 cm⁻¹. That is without the field of a longitudinal wave, with which the highest is 928 cm⁻¹. The whole spectrum's top is 931 cm⁻¹.", "On the zone's boundary, where a wave doubles the cell, the lowest mode at each point is 46 cm⁻¹ at q = (0, 0, 1/2), 48 cm⁻¹ at q = (0, 1/2, 0), 53 cm⁻¹ at q = (0, 1/2, 1/2), 60 cm⁻¹ at q = (1/2, 0, 0), 61 cm⁻¹ at q = (1/2, 0, 1/2), 69 cm⁻¹ at q = (1/2, 1/2, 1/2) and 75 cm⁻¹ at q = (1/2, 1/2, 0). The softest has 62% of its kinetic energy on La, 23% on O and 15% on V, and moves the atoms mostly along a. Here q is in the reciprocal axes of the conventional cell.", "Branches, with each element's share of their kinetic energy: 56 from 0 to 484 cm⁻¹ (64% O, 21% La, 14% V); 16 from 768 to 931 cm⁻¹ (75% O, 25% V). The gap between them is 284 cm⁻¹ wide, and the frequency of its upper edge is 1.59 times that of its lower edge.", "The mean frequency is 364 cm⁻¹. By element it is 122 for La, 416 for V and 412 for O. At 298 K the root-mean-square displacement along one axis, averaged over all directions, is 0.080 Å for La, 0.075 Å for V and 0.106 Å for O.", "The zero-point energy is 67.7 meV per atom, and the vibrational free energy, with it, is 35 meV per atom at 298 K, −58 at 600 K and −237 at 1000 K. At 298 K the entropy is 21.9 and the heat capacity at constant volume 18.9 J/(K·mol of atoms), which is 76% of 3R. These leave out anharmonicity and thermal expansion.", "Along (ζ, 0, 0), ζ = 0: 0 (×3), 67, 71, 78, 89, 92, 96, 102, 104, 117, 119, 126, 134, 134, 143, 152, 155, 156, 160, 164, 167, 185, 189, 197, 202, 204, 224, 227, 228, 238, 249, 249, 251, 275, 281, 290, 295, 299, 319, 320, 338, 347, 358, 360, 377, 381, 383, 390, 416, 421, 428, 430, 439, 470, 771, 773, 790, 795, 796, 798, 813, 824, 838, 841, 853, 855, 867, 873, 885, 927; ζ = 1/4*: 37, 48, 71, 72, 82, 83, 95, 99, 105, 105, 115, 119, 126, 131, 138, 139, 143, 148, 154, 163, 165, 170, 176, 178, 190, 194, 199, 207, 211, 223, 223, 227, 243, 248, 256, 270, 280, 297, 307, 313, 317, 336, 341, 348, 357, 365, 365, 375, 377, 386, 398, 407, 428, 429, 436, 479, 772, 774, 781, 788, 797, 812, 817, 818, 823, 840, 854, 855, 868, 871, 897, 929; ζ = 1/2: 60, 64, 73, 77, 81, 88, 101, 101, 109, 115, 120, 121, 127, 134, 135, 151, 153, 156, 156, 157, 169, 177, 185, 187, 190, 193, 199, 205, 208, 219, 223, 231, 243, 244, 247, 275, 277, 305, 307, 307, 334, 344, 345, 353, 356, 358, 364, 365, 379, 381, 385, 391, 428, 430, 434, 484, 773, 776, 778, 788, 796, 798, 809, 819, 831, 838, 853, 857, 868, 869, 905, 931.", "Along (0, ζ, 0), ζ = 0: 0 (×3), 67, 71, 80, 89, 91, 96, 103, 104, 117, 120, 126, 128, 134, 143, 153, 154, 155, 156, 167, 169, 185, 189, 196, 202, 214, 219, 227, 228, 232, 238, 249, 251, 253, 290, 293, 299, 305, 319, 320, 338, 346, 358, 360, 381, 383, 384, 390, 416, 420, 424, 428, 430, 471, 773, 778, 790, 795, 796, 812, 824, 833, 837, 841, 854, 855, 867, 871, 885, 893; ζ = 1/4*: 25, 34, 62, 68, 71, 75, 85, 96, 102, 104, 104, 111, 119, 125, 133, 134, 141, 146, 149, 158, 161, 164, 173, 188, 188, 202, 204, 211, 215, 220, 231, 231, 237, 244, 253, 253, 280, 289, 307, 311, 319, 325, 338, 349, 360, 364, 372, 380, 385, 393, 403, 417, 426, 429, 440, 465, 778, 781, 788, 796, 802, 807, 821, 823, 839, 841, 856, 862, 865, 869, 885, 892; ζ = 1/2: 48 (×2), 60 (×2), 75 (×2), 100 (×2), 107 (×2), 109 (×2), 122 (×2), 132 (×2), 145 (×2), 147 (×2), 160 (×2), 186 (×2), 204 (×2), 207 (×2), 213 (×2), 225 (×2), 241 (×2), 254 (×2), 278 (×2), 312 (×2), 327 (×2), 347 (×2), 361 (×2), 373 (×2), 388 (×2), 408 (×2), 429 (×2), 452 (×2), 784 (×2), 790 (×2), 807 (×2), 815 (×2), 840 (×2), 860 (×2), 867 (×2), 889 (×2).", "Along (0, 0, ζ), ζ = 0: 0 (×3), 67, 71, 78, 89, 92, 96, 102, 104, 117, 119, 126, 134, 138, 143, 152, 155, 156, 158, 164, 169, 185, 189, 197, 202, 208, 224, 227, 228, 230, 238, 249, 251, 258, 281, 294, 295, 299, 319, 320, 338, 351, 358, 360, 377, 383, 383, 390, 416, 424, 428, 430, 438, 470, 771, 773, 779, 790, 795, 813, 816, 824, 838, 841, 854, 855, 867, 873, 885, 910; ζ = 1/4*: 26, 32, 60, 60, 73, 75, 86, 91, 95, 102, 107, 116, 125, 132, 134, 143, 147, 151, 151, 160, 162, 165, 171, 183, 193, 195, 200, 209, 215, 218, 224, 231, 236, 242, 243, 251, 291, 292, 300, 305, 316, 330, 337, 358, 362 (×2), 363, 376, 389, 390, 415, 418, 427, 431, 442, 464, 771, 772, 782, 787, 792, 813, 822, 826, 829, 851, 853, 857, 867, 879, 881, 906; ζ = 1/2: 46 (×2), 61 (×2), 77 (×2), 87 (×2), 100 (×2), 112 (×2), 136 (×2), 138 (×2), 152 (×2), 160 (×2), 165 (×2), 176 (×2), 195 (×2), 200 (×2), 210 (×2), 230 (×2), 232 (×2), 238 (×2), 293 (×2), 310 (×2), 323 (×2), 344 (×2), 370 (×2), 376 (×2), 381 (×2), 414 (×2), 427 (×2), 452 (×2), 770 (×2), 784 (×2), 799 (×2), 828 (×2), 840 (×2), 859 (×2), 870 (×2), 895 (×2)."]}, "run_times": {"this_calculation": ["PBEsol single point, 38 runs (24 atoms): from 10 s to 21 s (both of those: 32 k-points) on 4 vCPUs (AMD EPYC), summing to 11 min.", "PBEsol single point, 127 runs: from 9 s to 32 s (both of those: 48 atoms, 16 k-points) on 16 vCPUs, summing to 31 min.", "PBEsol relaxation (24 atoms, 36 k-points, 6 steps): 8 s on 16 vCPUs (AMD EPYC).", "PBEsol single point with band energies, 2 runs (24 atoms, 36 k-points): 9 s (bands at 45 k-points) and 10 s (bands at 77 k-points) on 16 vCPUs (AMD EPYC).", "PBEsol single point with band energies (24 atoms, 36 k-points, bands at 15 k-points): 11 s on 4 vCPUs (AMD EPYC).", "PBEsol DFPT permittivity and Born charges with their ground state (24 atoms, 36 k-points, 36-point k-mesh for the density and further k-points of its own for the field's response): 11 s on 16 vCPUs (AMD EPYC).", "phonopy, phonon spectrum and thermal properties from given force constants (24 atoms): 6 s on 4 vCPUs (AMD EPYC).", "phonopy, phonon dispersion from given force constants (24 atoms): 2 s on 4 vCPUs (AMD EPYC).", "Together these used 9.1 vCPU-hours."]}}